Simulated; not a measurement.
{"formula": "YbSn", "space_group": "P4/mmm", "property": "Bader charges", "method": {"name": "r²SCAN, with Bader's analysis of the density", "program": "our DFT code", "known_error": "In our tests on over 100 crystals, our DFT code's and VASP's mean charges of an element differed by 0.01 e in the median, and by about 0.3 e at most, in perchlorates, where our DFT code's match a calculation with all the electrons."}, "notes": ["A Bader charge is not an oxidation state: in a salt it's usually smaller, and in an alloy it also counts how the atoms share the space.", "Our own script averages the atoms' charges, and gives any maximum of the density on a bond between two like atoms of a non-metal or metalloid to those atoms.", "Electrons between the atoms, as in an electride, count as an atom's unless the density has a maximum there.", "The values leave out spin–orbit coupling.", "The remaining notes are on the crystal's structure and ground state.", "A real form can lie above another if it is made at high pressure or temperature. DFT can also misrank two forms, as r²SCAN puts rutile above anatase, and hcp Co above bcc.", "r²SCAN binds trivalent Yb too weakly, by about 0.6 eV for each Yb atom beyond its usual error, and divalent YbCl₂ by 0.4, in our tests against measurement. It also puts Yb's filled 4f levels too high, which narrows the gap of a compound of divalent Yb or closes it."], "caution": "The crystal's structure or ground state is in some doubt; see the notes after the results.", "values": {"mean_charges_e": {"Yb": 1.24, "Sn": -1.24}, "mean_basin_volumes_Å3": {"Yb": 18.1, "Sn": 34.7}}, "structure": {"cell": {"a": 3.461, "c": 4.408}, "sites": [["Yb", "1a", 0, 0, 0], ["Sn", "1d", 0.5, 0.5, 0.5]], "relaxed_in": "r²SCAN", "starting_structure": "a measured one from the Crystallography Open Database"}, "ground_state": {"method": "r²SCAN", "program": "our DFT code", "energy_above_hull_meV_per_atom": 13, "magnetic_order": "none"}, "notes_on_the_results": {"notes": ["The remaining notes are on the crystal's structure and ground state.", "The crystal lies 13 meV per atom above another structure of this formula, one built by analogy with a form of CaSn, in space group Cmcm.", "Spin–orbit coupling takes the ground state's density of states at the Fermi level from 0.61 to 0.91 per eV per atom. So large a change may come from a sharp peak, and is then unreliable."]}, "run_times": {"this_property": ["Our DFT code, r²SCAN single point with Bader charges (2 atoms, 3,920 k-points): 15 s on 4 vCPUs (AMD EPYC)."]}}